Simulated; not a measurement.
{"what": "Modifying a surface, as before an etch: added HCl, on bare tetragonal SrTiO₃(001), SrO-ended", "coverage": "9 HCl molecules in the cell, which is 7.4 per nm², or 9/4 for each (1×1) cell of the unreconstructed face (a tetragonal cell, with twice the cubic one's area)", "series": "The coverage changes, through 1, 3, 6, 9, 12 and 18 in the cell.", "method": "Plane-wave PAW DFT in our DFT code, with a smooth cutoff centred on 570 eV, a Γ-centred 2×2 mesh, a dipole correction, and Gaussian smearing of 0.02 eV, extrapolated to zero. Slabs and gases were relaxed in r²SCAN+rVV10. RPBE, rev-vdW-DF2 and HSE06 are single points on the r²SCAN+rVV10 structures and lattice, and of those only rev-vdW-DF2 has dispersion. The cell keeps the untreated lattice, so a modified layer can be strained. Energies have no zero-point, thermal or spin–orbit terms, and none is a barrier. Each slab's energy had a search for lower electronic states, spin-polarised ones included (a lighter one in HSE06). Each gas is the lowest of a few shapes, in each functional's own lowest spin, which needn't be the measured ground state.", "starting_surface": "Sr₂₄Ti₁₆O₅₆, over 121.1 Å². The slab was cut from the bulk crystal, with 5 planes, of which the lowest 2 are held. Its back is bare and relaxed. This slab is the plain cut of the crystal's low-temperature form, and leaves out any reconstruction of the real face.", "search": "Basin hopping with short anneals, on the learned potentials PET-MAD-XS and PET-MAD-S (1.6), which have no spin, tried 11,935 structures, with the added atoms on the surface, in its bonds and beneath it. From the lowest, 200 more were tried on another learned potential. The lowest structures at a neighbouring coverage (after a further search) and with other added elements were also tried here, first on a learned potential. The surface's own atoms could move, but none was added or lost. A structure didn't count if a molecule had come off (but for a hydride that hydrogen bonds hold), if two like added atoms had bonded, if one lay among the held atoms, or if it stood over 6 Å above the starting top. DFT calculated 20 of them and relaxed 17, with PET-MAD-S choosing the optimiser's steps. The lowest in this cell needn't be the real surface's form, nor one that it can reach.", "known_errors": "This surface's values haven't been checked against measurements. On elemental metals, r²SCAN+rVV10 overbound 14 measured adatoms by a mean 12% of their bonds (0.41 eV), and RPBE erred by 5%. Against nine measured enthalpies of reactions among main-group gases, the bare electronic energies were off by a mean 2% (0.16 eV) in r²SCAN+rVV10, 8% in RPBE, 5% in rev-vdW-DF2 and 2% in HSE06. Against four of tungsten's fluorides, which also lack spin–orbit coupling, r²SCAN+rVV10 overbound by a mean 7% (0.9 eV). Removal energies haven't been checked against measurements, and aren't etch rates. They can jump by several eV between coverages, with how well the hole heals. Of about 1,600 whose remaining atoms another calculation also reached, a fifth were over 10% lower with the rest in its lowest known form. RPBE's removal energies can be far below the others'. In one test each on Si, TiN and HfO₂, relaxing the slabs in RPBE at its own volume raised them by 1, 5 and 19% (up to 0.65 eV), which closed under a fifth of that difference. A second search, twice as hard and from another seed, ended over 0.05 eV a cell above or below the first in 3 of 78 plain overlayers, and in 33 of 76 rebuilt layers. Those 33 differed by a median 3% of the mean reaction energy (0.04 eV), and four by over 10%. On the same structures and one k-point, VASP differed from our DFT code by a mean 0.7% in both 173 reaction energies (0.01 eV) and 100 removal energies (0.03 eV). Lower structures can still have been missed. A rebuilt layer's shift of levels depends on the structure that its search ended in, which all the methods share. In 76 such layers a second search moved it by a mean 22% (0.24 eV) in r²SCAN+rVV10, and by up to 2 eV, with a change of sign. It moved 78 plain overlayers' shifts by a mean 4%, and seven of those by 0.05 to 0.5 eV.", "lowest_structure_in_r²SCAN+rVV10": "Back bonds broken in the cell: 21. Added atoms that lie beneath a neighbour, other than H on N, O or a halogen: 7. Atoms other than H, N, O, S and halogens that lie over 1.2 Å from the starting places that they best match: 3 Sr (up to 4.8 Å; 3 lifted by over 1.5 Å, and at most 4.1). Still whole: 0 of the 9 HCl. New bonds among the surface's own atoms: 1 Sr–O. Formed, and still on the surface: 1 H₂O (1 bonded to an atom of the surface).", "reaction_energies_eV (negative is downhill)": [{"reaction": "HCl(g) → HCl(surface, split or whole)", "mean_from_the_starting_surface": {"r²SCAN+rVV10": -1.94, "RPBE": -1.61, "rev-vdW-DF2": -1.78, "HSE06": -1.84}, "methods_on_its_sign": "they agree", "mean_from_6_to_9_in_the_cell": {"r²SCAN+rVV10": -1.41, "RPBE": -1.28, "rev-vdW-DF2": -1.3, "HSE06": -1.4}}], "taking_off_an_atom": {"about": "The energy to take one atom of the surface into the gas, alone or with ligands from within 5 Å. PET-MAD-S ranked up to 12 unlike atoms that have enough within that reach, mostly with only their own and the nearest others, and DFT relaxed what the easiest of those left behind. That had no further search, so each value is an upper bound on its reaction's energy in this cell. A lone atom was taken from a modified site. Bonds and moves are net changes, since a like atom can drop into the hole. Only these products were tried.", "from_this_surface": [{"leaves_as": "SrCl₂(g)", "its_unpaired_electrons_in_r²SCAN+rVV10": 0, "energy_eV": {"r²SCAN+rVV10": 3.73, "RPBE": 2.57, "rev-vdW-DF2": 3.52, "HSE06": 3.11}, "methods_on_the_sign": "they agree", "bonds_cut": {"Sr–Cl": 4, "Sr–O": 1, "Sr–H": 1}, "net_bonds_gained_by_the_rest": {"Sr–O": 1, "Sr–H": 1}, "its_ligands": "It had 2 of its 2 ligands already.", "atoms_tried": 7, "largest_move_of_the_rest_Å": 1.15}, {"leaves_as": "H₂O(g)", "its_unpaired_electrons_in_r²SCAN+rVV10": 0, "energy_eV": {"r²SCAN+rVV10": 1.08, "RPBE": 0.68, "rev-vdW-DF2": 1.0, "HSE06": 0.86}, "methods_on_the_sign": "they agree", "bonds_cut": {"Sr–O": 1}, "its_ligands": "It had 2 of its 2 ligands already.", "atoms_tried": 5, "largest_move_of_the_rest_Å": 0.3}]}, "the_modified_layer": {"about": "All in r²SCAN+rVV10, as means over each group. For the surface's own atoms, two numbers are the values before and after the modification. Bonds are judged by distance. A back bond joins two of the starting surface's atoms, other than H and terminal groups, and counts as broken once it's 25% longer or another atom has gone into it. ICOHP (more negative for a stronger covalent bond, and not a bond energy) and the bond order ICOBI come from our DFT code's own, still provisional projection, and compare only between bonds of the same elements. Bader's charges are left out where their basins are in doubt. Löwdin's depend on the projection, and show only trends. An H on an anion can lie near enough to Sr to count as bonded to it, here and in the removals, which is only a contact.", "added_atoms": [{"atoms": "3 Cl, bonded to 2 Sr, with at least one of those over 0.6 Å above it", "height_over_those_Å": 0.16, "Bader_charge_e": -0.81, "Löwdin_charge_e": -0.71, "Cl–Sr": {"length_Å": 2.873, "range_Å": [2.82, 2.92], "ICOHP_eV": -1.11, "ICOBI": 0.16}}, {"atoms": "2 Cl, bonded to 2 Sr", "height_over_those_Å": 1.44, "Bader_charge_e": -0.83, "Löwdin_charge_e": -0.78, "Cl–Sr": {"length_Å": 2.81, "range_Å": [2.78, 2.83], "ICOHP_eV": -1.23, "ICOBI": 0.18}}, {"atoms": "1 Cl, bonded to 4 Sr, with at least one of those over 0.6 Å above it", "height_over_those_Å": 0.31, "Bader_charge_e": -0.83, "Löwdin_charge_e": -0.73, "Cl–Sr": {"length_Å": 3.012, "range_Å": [2.95, 3.12], "ICOHP_eV": -0.79, "ICOBI": 0.11}}, {"atoms": "1 Cl, bonded to 4 Sr and 1 Ti, with at least one of those over 0.6 Å above it", "height_over_those_Å": 0.44, "Bader_charge_e": -0.81, "Löwdin_charge_e": -0.64, "Cl–Ti": {"length_Å": 2.742, "ICOHP_eV": -1.35, "ICOBI": 0.18}, "Cl–Sr": {"length_Å": 2.981, "range_Å": [2.87, 3.13], "ICOHP_eV": -0.74, "ICOBI": 0.09}}, {"atoms": "1 Cl, bonded to 1 Sr, with at least one of those over 0.6 Å above it", "height_over_those_Å": -1.23, "Bader_charge_e": -0.78, "Löwdin_charge_e": -0.64, "Cl–Sr": {"length_Å": 2.85, "ICOHP_eV": -1.05, "ICOBI": 0.15}}, {"atoms": "1 Cl, bonded to 3 Sr, with at least one of those over 0.6 Å above it", "height_over_those_Å": 0.84, "Bader_charge_e": -0.82, "Löwdin_charge_e": -0.74, "Cl–Sr": {"length_Å": 2.93, "range_Å": [2.87, 3.02], "ICOHP_eV": -0.99, "ICOBI": 0.14}}, {"atoms": "8 H, bonded to 1 O", "height_over_those_Å": 0.49, "Bader_charge_e": 0.59, "Löwdin_charge_e": 0.38, "H–O": {"length_Å": 0.971, "ICOHP_eV": -9.39, "ICOBI": 0.77}}, {"atoms": "1 H, bonded to 1 O and 1 Sr", "height_over_those_Å": -1.19, "Bader_charge_e": 0.57, "Löwdin_charge_e": 0.35, "H–Sr": {"length_Å": 2.609, "ICOHP_eV": -0.05, "ICOBI": 0.01}, "H–O": {"length_Å": 0.976, "ICOHP_eV": -9.42, "ICOBI": 0.76}}], "lowest_and_highest_added_atom_over_the_starting_top_Å": [0.26, 5.24], "mean_distance_to_the_nearest_like_added_atom_Å": {"Cl": 3.72, "H": 2.57}, "the_surface's_atoms": [{"atoms": "7 O, bonded to 1 H of the added atoms", "rise_Å": 0.05, "Bader_charge_e": [-1.39, -1.33], "change_of_Löwdin_charge_e": 0.16, "back_bonds_an_atom": {"before": 3.7, "kept": 2.9, "broken": 0.9, "new": {"Sr": 0.7}}, "kept_back_bonds": {"to": "Sr, Ti", "length_Å": [2.463, 2.451], "ICOHP_eV": [-2.36, -1.69], "ICOBI": [0.384, 0.228]}}, {"atoms": "1 lifted O, bonded to 2 H of the added atoms", "rise_Å": 2.47, "Bader_charge_e": [-1.39, -1.23], "change_of_Löwdin_charge_e": 0.33, "back_bonds_an_atom": {"before": 3.0, "kept": 0.0, "broken": 3.0, "new": {"Sr": 1.0}}}, {"atoms": "1 Sr, bonded to 1 Cl of the added atoms", "rise_Å": 0.11, "Bader_charge_e": [1.61, 1.64], "change_of_Löwdin_charge_e": -0.01, "back_bonds_an_atom": {"before": 7.0, "kept": 7.0, "new": {"O": 1.0}}, "kept_back_bonds": {"to": "O", "length_Å": [2.68, 2.708], "ICOHP_eV": [-0.64, -0.58], "ICOBI": [0.091, 0.068]}}, {"atoms": "3 Sr, bonded to 2 Cl of the added atoms", "rise_Å": 0.08, "Bader_charge_e": [1.61, 1.63], "change_of_Löwdin_charge_e": -0.03, "back_bonds_an_atom": {"before": 6.7, "kept": 6.0, "broken": 0.7, "new": {"O": 1.0}}, "kept_back_bonds": {"to": "O", "length_Å": [2.668, 2.663], "ICOHP_eV": [-0.62, -0.63], "ICOBI": [0.087, 0.074]}}, {"atoms": "2 lifted Sr, bonded to 5 Cl of the added atoms", "rise_Å": 3.88, "Bader_charge_e": [1.61, 1.65], "change_of_Löwdin_charge_e": -0.03, "back_bonds_an_atom": {"before": 6.5, "kept": 0.0, "broken": 6.5}}, {"atoms": "1 lifted Sr, bonded to 5 Cl and 1 H of the added atoms", "rise_Å": 2.96, "Bader_charge_e": [1.61, 1.63], "change_of_Löwdin_charge_e": -0.05, "back_bonds_an_atom": {"before": 6.0, "kept": 1.0, "broken": 5.0}, "kept_back_bonds": {"to": "O", "length_Å": [2.759, 2.717], "ICOHP_eV": [-0.73, -0.67], "ICOBI": [0.114, 0.089]}}, {"atoms": "1 Ti, bonded to 1 Cl of the added atoms", "rise_Å": -0.17, "Bader_charge_e": [2.32, 2.28], "change_of_Löwdin_charge_e": -0.02, "back_bonds_an_atom": {"before": 6.0, "kept": 5.0, "broken": 1.0}, "kept_back_bonds": {"to": "O", "length_Å": [1.957, 1.91], "ICOHP_eV": [-4.44, -5.07], "ICOBI": [0.621, 0.765]}}], "broken_back_bonds_in_the_cell": 21}, "levels_eV": {"about": "The edges are the highest filled and lowest empty levels on the mesh, from the vacuum over the top face. The whole slab's are often states of its untreated back, so the upper half's take only levels with a third or more of their weight above about the starting slab's middle, and can jump by 1 eV or more as a level crosses that share. They are a thin slab's, which may be surface states, and aren't the bulk's ionisation energy or electron affinity.", "edges": {"r²SCAN+rVV10": {"before": {"whole_slab": [-4.13, -1.73], "upper_half": [-4.13, -1.73]}, "after": {"whole_slab": [-6.6, -4.59], "upper_half": [-6.6, -4.13]}}, "HSE06": {"before": {"whole_slab": [-4.77, -1.25], "upper_half": [-4.77, -1.25]}, "after": {"whole_slab": [-7.32, -4.16], "upper_half": [-7.32, -3.74]}}}, "rise_of_the_vacuum_level_over_the_held_atoms'_potential": {"r²SCAN+rVV10": 2.91, "RPBE": 2.89, "rev-vdW-DF2": 2.77, "HSE06": 2.96}}, "other_structures": {"others_that_r²SCAN+rVV10_relaxed_to_within_0.01_to_0.2_eV_a_cell": 7, "some_with_other_sites_or_bonds (which needn't be the next lowest)": [{"r²SCAN+rVV10_energy_above_this_one_eV_a_cell": 0.39, "added_atoms": "9 H bonded to 1 O; 3 Cl bonded to 3 Sr, with at least one of those over 0.6 Å above it; 2 Cl bonded to 2 Sr; 2 Cl bonded to 2 Sr, with at least one of those over 0.6 Å above it; 1 Cl bonded to 1 Sr, with at least one of those over 0.6 Å above it; 1 Cl bonded to 4 Sr and 1 Ti. Broken bonds of the surface's own: 20."}, {"r²SCAN+rVV10_energy_above_this_one_eV_a_cell": 3.48, "added_atoms": "7 Cl bonded to 2 Sr; 4 H bonded to 1 O and 1 Sr; 2 H bonded to 1 Cl; 2 H bonded to 1 O; 1 Cl bonded to 1 H and 1 Sr; 1 Cl bonded to 1 H and 2 Sr; 1 H bonded to 1 O and 2 Sr. Broken bonds of the surface's own: 0."}]}, "structure": {"about": "Relaxed in r²SCAN+rVV10, in Cartesian Å, and without its 40 deepest atoms.", "cell": [[11.005, 0.0, 0.0], [0.0, 11.005, 0.0], [0.0, 0.0, 27.0]], "added": ["Cl 6.12 9.45 15.07", "Cl 8.01 5.19 14.48", "Cl 5.57 2.40 12.73", "Cl 8.27 10.82 12.64", "Cl 0.11 2.86 12.63", "H 1.67 4.60 12.59", "H 1.44 6.11 12.56", "Cl 10.61 7.56 12.54", "Cl 5.99 7.86 11.71", "Cl 2.73 10.89 11.37", "H 10.43 5.53 10.54", "Cl 8.26 2.95 10.48", "H 0.63 10.97 10.47", "H 2.74 2.07 10.46", "H 5.73 5.94 10.43", "H 2.88 8.77 10.40", "H 7.71 8.04 10.35", "H 4.62 10.86 10.09"], "others": ["Sr 8.03 7.89 13.70", "Sr 8.39 2.70 13.34", "Sr 5.27 10.55 12.60", "O 2.09 5.43 12.30", "O 5.55 0.12 9.96", "O 2.75 2.88 9.92", "O 10.84 10.99 9.90", "O 0.13 5.46 9.87", "O 5.29 5.29 9.87", "O 2.53 8.05 9.86", "Sr 2.75 5.53 9.84", "O 8.44 8.43 9.84", "Sr 10.99 8.24 9.75", "Sr 5.40 2.76 9.75", "Sr 0.11 2.75 9.71", "Sr 8.26 10.93 9.70", "O 6.89 1.39 8.01", "O 9.58 1.41 7.98", "O 1.37 4.13 7.89", "Ti 2.85 8.26 7.89", "Ti 5.56 5.53 7.89", "O 4.09 4.13 7.87", "Ti 8.24 8.19 7.86", "O 1.33 1.42 7.86", "Ti 5.52 10.94 7.86", "O 1.36 6.86 7.85", "O 9.61 9.66 7.85", "O 6.88 6.87 7.85", "O 4.15 1.43 7.85", "Ti 0.07 10.96 7.85", "O 4.11 9.65 7.85", "O 1.32 9.61 7.83", "O 9.64 4.09 7.83", "O 6.82 4.07 7.83", "O 6.90 9.68 7.82", "Ti 0.00 5.51 7.82", "Ti 2.79 2.71 7.82", "O 9.67 6.92 7.82", "O 4.09 6.86 7.81", "Ti 8.27 2.78 7.75", "Sr 2.77 10.98 6.02", "Sr 5.51 8.24 6.00", "Sr 2.77 5.51 6.00", "Sr 8.25 5.53 6.00", "Sr 8.28 10.96 5.98", "Sr 0.03 8.25 5.97", "Sr 5.48 2.76 5.97", "Sr 0.04 2.74 5.96", "O 5.51 0.04 5.94", "O 10.98 0.05 5.93", "O 5.51 5.50 5.93", "O 2.74 8.27 5.92", "O 8.24 2.71 5.92", "O 8.24 8.25 5.92", "O 2.73 2.75 5.92", "O 11.00 5.48 5.91"]}, "run_times": ["r²SCAN+rVV10 relaxation of the starting surface in our DFT code, with other functionals' single points (96 atoms): 449 s on 16 vCPUs (AMD EPYC).", "r²SCAN+rVV10 relaxations of a gas in our DFT code, with other functionals' single points, 3 runs (2 to 3 atoms): 291 to 800 s each on 8 vCPUs (AMD EPYC).", "relaxations with the treatment undone, on the learned potential PET-MAD-S (1.6): 135 s on 16 vCPUs (AMD EPYC 9755).", "HSE06 single points in our DFT code, from r²SCAN+rVV10's states (96 atoms): 1,074 s on 32 vCPUs (Intel Xeon).", "basin hopping on the learned potentials PET-MAD-XS and PET-MAD-S (1.6), 3 runs (114 atoms): 3,058 to 7,147 s each on 16 vCPUs (AMD EPYC, Intel Xeon).", "random changes to structures, with no calculation: 10 s on 4 vCPUs (Intel Xeon).", "relaxations with a learned potential, and not DFT, 6 runs (114 atoms): 2 to 27 s each on one shared H100.", "r²SCAN+rVV10 relaxations of a coverage's candidates in our DFT code, with other functionals' single points (114 atoms): 4,677 s on 16 vCPUs (Intel Xeon).", "r²SCAN+rVV10 relaxations of the surfaces that products leave behind, in our DFT code, with other functionals' single points (111 atoms): 1,173 s on 16 vCPUs (AMD EPYC).", "HSE06 single points in our DFT code, from r²SCAN+rVV10's states (114 atoms): 108 s on one H100."]}